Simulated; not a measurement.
{"material": "amorphous Si₀.₈Ge₀.₂O₂ on GaN", "family": "amorphous insulators on GaN and silicon carbide", "design": {"channel": "GaN", "host": "Si", "guest": "Ge", "share": 0.2, "nitrogen": 0}, "what": "band alignment of amorphous Si₀.₈Ge₀.₂O₂ on GaN(0001)", "method": "The line-up is the mean of 10 stacks in r²SCAN, and the insulator's edges are the median of 5 vibrating cells in dielectric-dependent PBE0. All were quenched with the learned potential PET-MAD. The channel's edges are HSE06's, with spin–orbit coupling. The code is our DFT code, but for the channel's lattice and spin–orbit shift and the permittivity, which are VASP's. The interfaces are abrupt, with no interlayer. A stack has a gap if r²SCAN gives it over 0.3 eV at its one k-point. The others are averaged in, and the barriers are unsound if they are the majority. The optical permittivity is from r²SCAN in VASP.", "check_against_measurements": {"summary": "Barriers for holes were compared with 18 photoemission values from three groups, mostly of simple oxides on GaN. A change of insulator within one group's values was 0.63 eV off, against 1.03 eV for predicting no change, but among the metal oxides alone it was hardly better than predicting no change. Barriers for electrons failed the same check (1.6 eV off, no better than no change), and oxynitrides, the interface's own dipole and the other properties are unchecked.", "properties": {"barrier for holes": {"bar": "missed, with an error in a change of 0.63 eV, where 0.5 was allowed and predicting no change gives 1.03", "least_change_taken_as_resolved": "0.65 eV"}}, "failed": {"barrier for electrons": "an error in a change of 1.63 eV, against a bar of 0.50 and 1.60 for predicting no change"}}, "known_limit": "Against 12 measured cases on GaN and SiC, ten of this method's conduction edges were within about 0.8 eV, as often high as low. MgO's was about 3 eV too low, and that of an oxide of Al and Ti 1.5 eV too high. So a change in the barrier for electrons between insulators was no better than predicting none.", "caveats": ["By our own rule, a cell is partly crystallised if its cations' strongest Bragg peak is over half a perfect crystal's. Glassy ones have 0.15 to 0.4 of it, and some lie between.", "The hybrid's gaps of these glasses can miss those of real films by about 2 eV either way. Silica's is 9.9 eV against a measured 8.9 (Afanas'ev and Stesmans, 2000), and MgO's barriers on GaN are 2.3 eV for holes and 0.1 for electrons, against a measured 1.2 and 2.8 (Supardan and colleagues, 2019)."], "against_photoemission": "This very pair wasn't compared. In the check's SiO₂ on GaN, the barrier for holes is within 0.1 eV of the median of 2 series of measurements (whose values span 1.2 eV). This design may miss by another amount.", "percent_of_stacks_with_a_gap": 100.0, "channel_gap_ev": 3.154, "values": {"electron_barrier_ev": 3.099, "hole_barrier_ev": 2.635, "insulator_gap_ev": 8.889, "density_g_cm3": 2.526, "optical_permittivity": 2.203}, "standard_errors_of_sampling": {"electron_barrier_ev": 0.214, "hole_barrier_ev": 0.225, "insulator_gap_ev": 0.2, "density_g_cm3": 0.039, "optical_permittivity": 0.023}, "partly_crystallised_but_counted_with_the_rest": {"stacks": "0 of 10", "cells_of_the_glass": "0 of 5"}, "definitions": "The barrier for holes is the channel's valence edge less the insulator's, and that for electrons is the insulator's conduction edge less the channel's. By our own rule, the glass's valence edge passes over one filled level for every 20 anions, which in oxides usually puts it 0.2 to 0.7 eV under the highest, and with nitrogen can put it further. Its conduction edge passes over up to as many empty levels that are spread over fewer than ten atoms.", "run_times": ["r²SCAN and HSE06 on the channel's crystal in our DFT code (4 atoms): 11 s on 16 vCPUs (Intel Xeon).", "melt, quench and vibrations of the glass with PET-MAD, 6 runs (120 atoms): 2,476 to 2,564 s each on 4 vCPUs (AMD EPYC).", "r²SCAN relaxation of the glass in our DFT code, 5 runs (120 atoms): 98 to 581 s each on 16 vCPUs (AMD EPYC, Intel Xeon).", "levels of the glass in our DFT code, once with HSE06 and twice with dielectric-dependent PBE0, 5 runs (120 atoms): 268 to 457 s each on 16 vCPUs (AMD EPYC, Intel Xeon).", "r²SCAN relaxation of the glass in our DFT code, with no result: 325 s on 16 vCPUs (AMD EPYC).", "melt and quench of the insulator on the channel with PET-MAD, 10 runs (297 atoms): 1,249 to 1,980 s each on 16 vCPUs (AMD EPYC).", "r²SCAN relaxation of the stack in our DFT code, 10 runs (387 atoms): 276 to 650 s each on 16 vCPUs (AMD EPYC, Intel Xeon)."]}